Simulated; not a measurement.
{"material": "amorphous In₈₆Zn₁₄ oxide", "family": "amorphous oxide semiconductors", "design": {"base": "In", "second": "Zn", "second_percent": 14, "third": null, "third_percent": 0, "fourth": null, "fourth_percent": 0}, "nominal_atomic_percent": {"In": 35.39, "O": 58.85, "Zn": 5.76}, "method": "One cell of this glass, which learned potentials quenched from the melt and DFT then relaxed. One cell's values scatter about the glass's. Springs kept the hot anions from pairing. So fast a quench leaves more disorder than a real glass has, and the composition may really crystallise or unmix. VASP then calculated the cells in r²SCAN+rVV10 at one k-point, without spin. A cell counts as relaxed if no force is over 0.15 eV/Å. A learned potential proposes how the ions follow a strain or a field, and directions in which it slides are pinned. That can leave one cell's modulus a fifth too high. The moduli are Voigt's averages, an upper bound. Neighbours are counted within 1.32 times the cation's usual distance to its three nearest anions, and their means are over the cations. The mean bond length averages each kind of bond's median. The formation energy is from the elements' crystals and molecules, whose runs had their own cutoff and k-meshes, with no correction. The electrons' responses are plain r²SCAN's. ε∞ is from our DFT code, by perturbation theory on a 3×3×3 mesh, with the cells as VASP had relaxed them. The ions' part of κ is VASP's, with Born charges from a finite field at one k-point. The spectrum is VASP's, of independent electrons on a 3×3×3 mesh, with the empty bands raised by HSE06's shift. Tauc's line is fitted where α is 30,000 to 200,000 per cm, and no gap is given where it ends well below the cells' lowest transitions. The index is at 633 nm, from our DFT code's ε∞, with that spectrum's dispersion.", "check_against_measurements": {"summary": "Against measurements on dense films and bulk glasses of oxides and oxynitrides, this method's mean error, and its root-mean-square error in a change, were: density 1% low and 5% (45 cases); Young's modulus 18% low and 21% (29 cases); index 1% high and 3% (34 cases); dielectric constant κ 3% low and 37% (76 cases); Tauc gap 13% low and 23% (31 cases, and 1 with no value). Over amorphous materials of all sorts, they were 1% high and 2% for 50 bond lengths, and 1% high and 13% for 53 coordination numbers. No formation energy or thermal conductivity was compared. Those cases had ε∞ from VASP's finite field at one k-point, so the index and κ with our DFT code's ε∞ haven't been compared with measurements.", "properties": {"density": {"bar": "met", "least_change_taken_as_resolved": "12%"}, "Young's modulus": {"bar": "missed, with an error in a change of 21% (23% among films), against a bar of 11% and 64% for predicting no change", "least_change_taken_as_resolved": "26%"}, "refractive index": {"bar": "missed, with an error in a change of 4.1% among films, against a bar of 3.5% and 19% for predicting no change", "least_change_taken_as_resolved": "7%"}, "dielectric constant κ": {"bar": "missed, with an error in a change of 37% (45% among films), against a bar of 15% and 90% for predicting no change", "least_change_taken_as_resolved": "57%"}, "mean bond length": {"bar": "missed, with an error in a change of 2.7% among films, against a bar of 2% and 22% for predicting no change", "least_change_taken_as_resolved": "4%"}, "mean coordination number": {"bar": "missed, with an error in a change of 13% (15% among films), against a bar of 10% and 69% for predicting no change", "least_change_taken_as_resolved": "17%"}}}, "atoms_in_the_cell": {"In": 36, "O": 60, "Zn": 6}, "density_g_per_cm3": 6.593, "youngs_modulus_gpa": 96.854, "mean_coordination": 5.19, "mean_bond_length_angstrom": 2.127, "formation_energy_ev_per_atom": -1.729, "static_dielectric_constant": 16.398, "refractive_index": 2.224, "bulk_modulus_gpa": 101.884, "shear_modulus_gpa": 36.097, "electronic_dielectric_constant": 4.561, "hse06_gap_between_levels_at_gamma_ev": 1.498, "failures": [], "structure_from_the_learned_potential": {"cubic_cell_side_angstrom": 11.167, "positions_angstrom": {"In": [[6.68, 4.191, 3.432], [3.861, 1.139, 11.146], [9.798, 7.465, 0.803], [1.32, 10.879, 8.406], [1.061, 10.086, 0.625], [10.256, 8.209, 7.878], [8.026, 5.737, 9.127], [8.998, 10.337, 2.048], [3.603, 0.534, 6.513], [0.44, 2.445, 5.886], [0.751, 1.971, 2.293], [5.485, 7.115, 4.274], [1.182, 5.194, 1.47], [6.903, 1.943, 0.586], [6.191, 10.392, 4.558], [2.509, 8.022, 6.586], [9.335, 4.086, 0.487], [8.653, 4.877, 6.075], [4.652, 6.208, 9.367], [1.001, 2.426, 10.256], [3.441, 2.998, 8.513], [0.265, 10.289, 5.297], [4.477, 8.811, 1.393], [6.219, 0.835, 8.326], [8.995, 8.094, 4.323], [4.047, 9.383, 9.275], [9.265, 0.181, 10.102], [5.696, 4.01, 6.512], [8.719, 10.903, 6.844], [1.219, 8.065, 3.123], [3.632, 2.372, 3.684], [2.392, 5.219, 5.159], [1.871, 7.367, 10.25], [9.005, 1.826, 3.841], [0.224, 5.137, 8.126], [4.042, 4.205, 0.83]], "O": [[4.934, 2.314, 1.636], [1.175, 6.221, 6.557], [4.965, 3.718, 4.516], [6.014, 10.028, 8.955], [0.745, 7.621, 1.008], [0.03, 6.94, 9.307], [3.062, 0.858, 8.815], [7.774, 0.063, 3.528], [7.894, 3.273, 4.864], [6.597, 5.729, 5.605], [0.784, 9.239, 7.23], [4.552, 10.433, 0.089], [10.192, 9.732, 0.322], [8.906, 6.657, 7.409], [3.617, 9.774, 7.214], [8.337, 6.13, 11.165], [10.266, 5.528, 1.747], [3.072, 2.97, 10.58], [3.947, 7.784, 10.814], [9.621, 9.189, 5.974], [9.203, 9.81, 8.638], [1.891, 9.54, 9.962], [8.683, 2.366, 10.659], [5.549, 5.146, 10.954], [10.29, 3.772, 6.843], [7.472, 4.119, 7.776], [1.471, 0.639, 6.423], [10.081, 0.836, 5.529], [6.738, 11.16, 6.39], [10.101, 0.944, 2.267], [4.303, 4.742, 7.891], [3.167, 7.425, 8.487], [7.882, 3.253, 1.988], [10.885, 3.13, 3.89], [2.009, 9.142, 4.775], [5.88, 5.912, 2.604], [3.709, 6.784, 5.267], [2.602, 3.773, 2.342], [1.37, 3.4, 8.423], [8.586, 8.272, 2.305], [4.879, 9.051, 3.465], [9.35, 6.093, 4.553], [11.09, 0.891, 9.386], [5.638, 1.821, 10.083], [6.428, 6.994, 8.626], [7.733, 11.114, 0.419], [1.243, 6.011, 3.501], [10.738, 9.324, 3.489], [4.89, 2.091, 7.177], [2.37, 3.21, 5.439], [4.411, 0.451, 4.571], [6.981, 8.388, 5.173], [1.704, 0.907, 0.583], [9.792, 4.489, 9.482], [2.454, 5.504, 11.083], [2.486, 9.413, 2.041], [0.203, 3.357, 0.746], [8.307, 1.168, 8.34], [6.409, 8.367, 0.788], [2.054, 0.968, 3.517]], "Zn": [[3.09, 10.415, 3.675], [6.571, 9.784, 10.739], [6.573, 6.494, 0.845], [8.927, 2.949, 8.612], [10.566, 5.019, 3.651], [6.992, 7.402, 6.865]]}}, "structure_relaxed_by_dft": {"cubic_cell_side_angstrom": 11.138, "positions_angstrom": {"In": [[6.631, 4.167, 3.406], [3.854, 1.14, 11.102], [9.781, 7.439, 0.772], [1.303, 10.846, 8.397], [1.058, 10.084, 0.64], [10.229, 8.18, 7.855], [7.966, 5.711, 9.108], [8.984, 10.294, 2.045], [3.592, 0.524, 6.482], [0.433, 2.437, 5.886], [0.752, 1.978, 2.294], [5.467, 7.098, 4.26], [1.183, 5.189, 1.467], [6.892, 1.932, 0.595], [6.173, 10.368, 4.542], [2.502, 8.004, 6.566], [9.308, 4.079, 0.485], [8.615, 4.859, 6.055], [4.623, 6.188, 9.334], [1.003, 2.438, 10.234], [3.42, 2.991, 8.463], [0.272, 10.277, 5.271], [4.469, 8.786, 1.392], [6.208, 0.842, 8.303], [8.975, 8.068, 4.305], [4.046, 9.371, 9.249], [9.237, 0.19, 10.078], [5.68, 3.994, 6.483], [8.693, 10.867, 6.818], [1.22, 8.038, 3.12], [3.61, 2.356, 3.674], [2.405, 5.19, 5.165], [1.862, 7.357, 10.231], [8.974, 1.827, 3.821], [0.201, 5.131, 8.105], [4.053, 4.202, 0.829]], "O": [[4.937, 2.32, 1.649], [1.161, 6.198, 6.541], [4.919, 3.725, 4.505], [6.014, 10.002, 8.927], [0.755, 7.575, 1.013], [0.012, 6.926, 9.31], [3.066, 0.835, 8.813], [7.753, 0.063, 3.51], [7.841, 3.256, 4.853], [6.579, 5.721, 5.574], [0.787, 9.208, 7.218], [4.554, 10.41, 0.098], [10.173, 9.697, 0.31], [8.879, 6.629, 7.401], [3.64, 9.738, 7.179], [8.312, 6.111, 11.132], [10.231, 5.519, 1.749], [3.08, 2.981, 10.534], [3.945, 7.757, 10.792], [9.603, 9.159, 5.953], [9.199, 9.791, 8.619], [1.894, 9.521, 9.952], [8.668, 2.349, 10.638], [5.563, 5.117, 10.894], [10.24, 3.751, 6.835], [7.436, 4.098, 7.76], [1.464, 0.637, 6.426], [10.049, 0.84, 5.512], [6.713, 0.005, 6.368], [10.08, 0.939, 2.251], [4.271, 4.744, 7.838], [3.135, 7.403, 8.465], [7.871, 3.245, 1.994], [10.853, 3.119, 3.891], [2.005, 9.121, 4.765], [5.801, 5.881, 2.576], [3.694, 6.773, 5.25], [2.586, 3.739, 2.327], [1.351, 3.388, 8.381], [8.579, 8.225, 2.291], [4.863, 9.029, 3.457], [9.341, 6.08, 4.559], [11.066, 0.895, 9.382], [5.637, 1.819, 10.061], [6.39, 6.991, 8.596], [7.72, 11.082, 0.432], [1.263, 5.985, 3.498], [10.716, 9.315, 3.46], [4.873, 2.086, 7.149], [2.366, 3.183, 5.448], [4.409, 0.465, 4.541], [6.967, 8.378, 5.154], [1.715, 0.926, 0.594], [9.767, 4.481, 9.464], [2.473, 5.493, 11.057], [2.484, 9.386, 2.032], [0.199, 3.361, 0.746], [8.295, 1.164, 8.31], [6.407, 8.354, 0.809], [2.015, 0.951, 3.545]], "Zn": [[3.089, 10.384, 3.657], [6.567, 9.755, 10.715], [6.552, 6.479, 0.839], [8.926, 2.938, 8.571], [10.545, 5.003, 3.645], [6.972, 7.399, 6.843]]}}, "run_times": ["melt and quench on the learned potential PET-MAD-S 1.6 (102 atoms): 2,535 s on 16 vCPUs (Intel Xeon).", "r²SCAN response to a field in our DFT code, 4 runs (102 atoms): 33 to 35 s each on one H100."]}